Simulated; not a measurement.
{"formula": "Ba2GdRuO6", "space_group": "Fm-3m", "property": "Mössbauer parameters", "of": {"nucleus": "155Gd"}, "method": {"name": "r²SCAN", "program": "dft", "known_error": "In our tests its isomer shifts missed 17 measured ones by 0.02 mm/s on average, of a range of 0.7."}, "notes": ["The parameters are for atoms at rest. Velocities are for the γ ray of 86.5 keV. The coupling is eQVzz, for the ground level's tabulated quadrupole moment Q of +1270 mb (Stone, IAEA, INDC(NDS)-0833, 2021).", "The isomer shift is against a source in SmPd₃, from the density at the nucleus by a straight line that is fitted to the measured shifts of 17 sites. Thirteen of those sites are in closely related silicides, and none is in an oxide. In our tests on three metals, Vzz was 0.4 to 1.6 times the measured one.", "Spin–orbit coupling is left out, which can move the gradients at and beside Gd. In our tests it moved some heavy elements' by next to nothing, and Bi's in Bi₂Se₃ by over half.", "The gradients are those of the magnetic state, whose order, uneven filling of the orbitals or slight distortion can give a site a gradient or an asymmetry that the structure's symmetry forbids.", "The remaining notes are on the crystal's structure and ground state.", "r²SCAN can choose the wrong magnetic order, or give one to a crystal that really has none."], "caution": "The crystal's structure or ground state is in some doubt; see the notes after the results.", "values": {"sites": {"Gd": {"isomer_shift_mm_per_s": 0.46, "quadrupole_coupling_mm_per_s": -0.08, "Vzz_1e21_V_per_m2": -0.187, "asymmetry": 0, "Vzz_axis": "along ⟨100⟩ (towards a neighbouring O)"}}}, "structure": {"cell": {"a": 8.412}, "sites": [["Ba", "8c", 0.25, 0.25, 0.25], ["Gd", "4a", 0, 0, 0], ["Ru", "4b", 0.5, 0.5, 0.5], ["O", "24e", 0.2676, 0, 0]], "relaxed_in": "r²SCAN", "starting_structure": "a guess, made by putting other elements into another crystal's structure, and relaxing or resizing it with learned potentials"}, "ground_state": {"method": "r²SCAN", "program": "dft", "energy_above_hull_meV_per_atom": 0, "magnetic_order": "antiferromagnetic"}, "notes_on_the_results": {"notes": ["No hyperfine field is given, since in our tests at Eu and Gd its contact part was 3 to 8 times the whole measured field.", "The structure's symmetry would allow no gradient at Gd, but the magnetic order, or a distortion too slight to be shown, breaks that symmetry.", "The remaining notes are on the crystal's structure and ground state.", "Without a U, the gap in r²SCAN of a compound with moments on an open d shell can be several times too narrow.", "The ground state leaves out spin–orbit coupling, which is strong on Ru, and can change or remove the moments, and with them the order and any gap."]}, "run_times": {"this_property": ["r²SCAN single point with electric field gradients (20 atoms, 150 k-points, spin-polarised): 33 s on 16 vCPUs (Intel Xeon)."]}}